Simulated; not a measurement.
{"formula": "TbPO4", "space_group": "I4_1/amd", "property": "lattice thermal conductivity", "of": {"temperature_K": 300}, "method": {"name": "the phonons' Boltzmann equation with three-phonon, four-phonon and isotope scattering, and wave-like tunnelling between branches, on forces from r²SCAN", "program": "Our DFT code, phono3py 4.13 and FourPhonon 1.3, with our own scripts for the force constants", "known_error": "In our test of r²SCAN near 300 K on 44 crystals that are bonded in three dimensions, it lay typically 13% above single crystals' measured values and 50% above polycrystals', and one in ten was off by a factor of 2."}, "notes": ["The crystal is taken as perfectly ordered, and any mixing of its elements on one kind of site, as in a solid solution, would usually lower the conductivity, and greatly if their masses differ widely.", "The conductivity is a mean over directions, for the perfect lattice as it is at 0 K, whether or not that survives to this temperature.", "The force constants were fitted to the forces in 76 randomly displaced supercells, with Born charges found by perturbation theory in our DFT code with r²SCAN.", "The strongest bonds set the cubic forces' share, which says little of a loosely held atom.", "The carriers' medians are weighted by the heat that each mode carries, and that of the free path needn't be the product of the other two. These medians follow whichever modes still carry the heat, so more scattering can raise them.", "Branches are counted from the lowest at each wavevector.", "The phonons' mesh has 686 wavevectors, and a listed mode's share of the heat is that of all its equivalent wavevectors together. The modes nearest Γ also stand for the longer waves that the mesh misses, so their shares, and those of the lowest frequencies, depend on the mesh.", "Tunnelling between branches is in the conductivity, and is left out of the shares of the heat and of the medians.", "The grains' walls are taken to scatter every phonon. The values by axis within one grain have the bulk crystal's tunnelling.", "The 4f levels of Tb, which scatter phonons and hold heat in a real crystal, are left out.", "Wavevectors q are in the reciprocal axes of the conventional cell.", "Our tests of these vibrations against measurement had no crystal with a partly filled 4f shell in the core.", "The remaining notes are on the crystal's structure and ground state.", "Tb is calculated as trivalent, with its 4f electrons held in the core, so their moment and levels are left out. Its PAW file is pslibrary's, regenerated with an added f projector that was set by agreement with VASP.", "Tb's filled 4f level can really lie above the anions' bands, and narrow the gap greatly.", "The gap in r²SCAN is usually too narrow, unless a real 4f level lies inside it."], "caution": "The crystal's structure or ground state is in some doubt; see the notes after the results.", "structure": {"origin_choice": 2, "cell": {"a": 6.925, "c": 6.044}, "sites": [["Tb", "4a", 0, 0.75, 0.125], ["P", "4b", 0, 0.25, 0.375], ["O", "16h", 0, 0.0757, 0.2164]], "relaxed_in": "r²SCAN", "starting_structure": "a measured one from the Crystallography Open Database"}, "values": {"conductivity_W_per_m_K": 16, "conductivity_by_axis_W_per_m_K": {"a": 14, "b": 14, "c": 19}, "isotopically_pure_conductivity_W_per_m_K": 16, "conductivity_in_100_nm_grains_W_per_m_K": 8.7, "conductivity_by_axis_within_one_100_nm_grain_W_per_m_K": {"a": 8.1, "b": 8.1, "c": 9.8}, "frequency_below_which_heat_is_carried_in_100_nm_grains_cm-1": {"50%": 87, "90%": 193}, "percent_of_heat_by_the_lowest_three_branches_in_100_nm_grains": 72, "lattice_thermal_diffusivity_mm2_per_s": 7.0, "isochoric_heat_capacity_MJ_per_m3_K": 2.28, "heat_carriers": {"median_free_path_nm": 74, "median_speed_km_per_s": 3.5, "median_lifetime_ps": 21, "percent_of_heat_capacity_that_carries_half_the_heat": 1.3}, "frequency_below_which_heat_is_carried_cm-1": {"50%": 72, "90%": 159}, "percent_of_heat_by_frequency_cm-1": {"0 to 25": 6, "25 to 50": 17, "50 to 75": 35, "75 to 100": 18, "100 to 125": 8, "125 to 150": 5, "150 to 175": 4, "175 to 200": 2, "200 to 225": 1, "over 225": 5}, "percent_of_heat_by_branch": {"1": 37, "2": 24, "3": 22, "4": 2, "5": 2, "6": 3, "7 to 36": 10}, "modes_that_carry_the_most_heat": [{"branch": 3, "at": "q = (1/7, 0, 1/7)", "equivalent_wavevectors": 8, "frequency_cm-1": 74, "speed_km_per_s": 7.0, "lifetime_ps": 32, "percent_of_heat": 5.3}, {"branch": 3, "at": "q = (1/7, 1/7, 1/7)", "equivalent_wavevectors": 8, "frequency_cm-1": 81, "speed_km_per_s": 6.6, "lifetime_ps": 26, "percent_of_heat": 3.4}, {"branch": 3, "at": "q = (0, 0, 1/7)", "equivalent_wavevectors": 2, "frequency_cm-1": 63, "speed_km_per_s": 7.8, "lifetime_ps": 51, "percent_of_heat": 3.4}, {"branch": 1, "at": "q = (1/7, 0, 1/7)", "equivalent_wavevectors": 8, "frequency_cm-1": 31, "speed_km_per_s": 3.3, "lifetime_ps": 86, "percent_of_heat": 3.2}, {"branch": 2, "at": "q = (1/7, 0, 0)", "equivalent_wavevectors": 4, "frequency_cm-1": 25, "speed_km_per_s": 3.5, "lifetime_ps": 140, "percent_of_heat": 3.1}, {"branch": 1, "at": "q = (1/7, 0, 0)", "equivalent_wavevectors": 4, "frequency_cm-1": 12, "speed_km_per_s": 1.7, "lifetime_ps": 460, "percent_of_heat": 2.3}, {"branch": 3, "at": "q = (1/7, 0, 0)", "equivalent_wavevectors": 4, "frequency_cm-1": 47, "speed_km_per_s": 6.7, "lifetime_ps": 29, "percent_of_heat": 2.3}, {"branch": 2, "at": "q = (1/7, 0, 1/7)", "equivalent_wavevectors": 8, "frequency_cm-1": 45, "speed_km_per_s": 4.3, "lifetime_ps": 34, "percent_of_heat": 2.1}], "heat_capacity_weighted_anharmonic_linewidth_percent_of_frequency": 1.0, "cubic_forces_at_classical_thermal_displacements_percent_of_harmonic": 13, "four_phonon_percent_of_heat_carrying_phonons_scattering": 5, "tunnelling_percent_of_conductivity": 1}, "ground_state": {"method": "r²SCAN", "program": "our DFT code", "energy_above_hull_meV_per_atom": 0, "magnetic_order_without_4f_moments": "none"}, "notes_on_the_results": {"notes": ["The conductivity would be 6% higher without four-phonon scattering, and 1% higher in the relaxation-time approximation.", "Our own correction for the longest sound waves, which phono3py's mesh samples poorly, gives 13% of the conductivity.", "By the fitted force constants, the lowest optical mode at Γ is 117 cm⁻¹, moving the atoms mostly perpendicular to c, with 100% of its kinetic energy on O; and the lowest mode of the waves that double the cell, at the zone-boundary point q = (0, 0, 1), is 56 cm⁻¹, moving the atoms mostly perpendicular to c, with 74% of its kinetic energy on Tb and 17% on O.", "A separate calculation of its harmonic spectrum, by frozen waves, found no imaginary mode at its own wavevectors.", "The remaining notes are on the crystal's structure and ground state.", "Only estimates put some other structures of this formula higher, so one may still be lower. They rest partly on a stored DFT result in VASP's r²SCAN, shifted by a fit to the scale of our DFT code's r²SCAN, and partly on a structure that a learned potential relaxed, and DFT didn't."]}, "run_times": {"this_property": ["Drawing of randomly displaced supercells: 1 s on 4 vCPUs (Intel Xeon).", "Our DFT code, r²SCAN single point, 45 runs: from 6 s (48 atoms, 4 k-points) to 47 s (60 atoms, 2×2×2 k-mesh) on 4 vCPUs, summing to 12 min.", "Our DFT code, r²SCAN single point, 35 runs: from 6 s (48 atoms, 12 k-points) to 24 s (60 atoms, 2×2×2 k-mesh) on 16 vCPUs, summing to 5.9 min.", "Our DFT code, r²SCAN DFPT permittivity and Born charges with their ground state (12 atoms, 4×4×4 k-mesh): 31 s on 4 vCPUs (AMD EPYC 9R05).", "phono3py and FourPhonon, phonon Boltzmann transport with three-phonon scattering and randomly sampled four-phonon processes, after a fit of force constants to given forces (12 atoms, 686 three-phonon q-points): 4.7 min on 16 vCPUs (Intel Xeon).", "Together these used 3.7 vCPU-hours."]}}